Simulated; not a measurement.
{"formula": "HfZr4Ag", "space_group": "P4/mmm", "property": "optical response and colour of a metal", "method": {"name": "r²SCAN", "program": "dft", "known_error": "In our tests on 21 metals, its reflectance near 633 nm missed the measured one by 4 percentage points in the median, but by 19 to 28 in copper, TiN and AuAl₂, and in an earlier test by 38 in VN."}, "notes": ["The spectrum is that of independent particles, without local fields or spin–orbit coupling. The free electrons' damping isn't calculated, but taken as 0.1 eV. The transitions between bands are smeared by 0.1 eV, and their lifetimes, which would smooth peaks and dips, are left out.", "A reflectance is a flat surface's at normal incidence, and the colour is that of its mirror reflection in daylight. They and ε are means over polarisations. The film is free-standing and has that mean ε, and the sunlight is AM1.5G. The sphere is far smaller than the wavelength, and a value for a range is a mean over photon energy.", "The lowest plasmon is taken as the first energy at which ε₁ rises through zero with an ε₂ under 2, or under 5 if that zero is sharp. The strongest peak of energy loss can lie far higher. Over 8 eV ε₁ often grazes zero, so the plasmon can be many eV wide, and another zero could have counted. Its energy hasn't been tested against measurement."], "structure": {"cell": {"a": 3.196, "c": 12.942}, "sites": [["Hf", "1a", 0, 0, 0], ["Zr", "2g", 0, 0, 0.3442], ["Zr", "2h", 0.5, 0.5, 0.1724], ["Ag", "1d", 0.5, 0.5, 0.5]], "relaxed_in": "r²SCAN", "starting_structure": "a calculated one from the Alexandria database"}, "values": {"unscreened_plasma_energy_of_free_electrons_eV": 3.81, "least_unscreened_plasma_energy_over_polarisations_eV": 2.8, "polarisation_of_plasmon_and_onset": "across c", "lowest_plasmon_eV": 15.9, "interband_onset_eV": null, "reflectance_percent": {"450 nm": 54, "550 nm": 59, "633 nm": 62, "650 nm": 62}, "permittivity_at_633_nm": {"ε1": -7.0, "ε2": 22}, "interband_ε2": {"0.5 eV": 92, "0.75 eV": 61, "1 eV": 42, "1.25 eV": 34, "1.5 eV": 29, "2 eV": 21, "3 eV": 14, "5 eV": 7.1}, "plasmonic_quality_−ε1/ε2_at_633_nm": 0.32, "colour_CIELAB": {"L*": 81, "a*": 1, "b*": 5, "C*": 5}, "sunlight_absorbed_by_an_opaque_piece_percent": 37, "daylight_through_a_10_nm_film_percent": 23, "width_of_hyperbolic_range_eV": 0.0, "absorption_of_a_small_sphere_in_water_um2_per_um3": {"400 to 700 nm": 16, "700 to 1350 nm": 4.4}, "mean_interband_ε2_from_800_to_2500_nm": 47}, "ground_state": {"method": "r²SCAN", "program": "dft", "energy_above_hull_meV_per_atom": 61, "magnetic_order": "none"}, "notes_on_the_results": {"notes": ["The free electrons' plasma energy is 3.81 eV (4.2 across c and 2.8 along c). The plasmon is given for light polarised across c, where the crystal conducts best. With the transitions between bands, the lowest plasmon lies at 15.90 eV, where that polarisation's ε₁ rises through zero and ε₂, with the free electrons' part, is 0.66.", "For light polarised across c, the ε₂ of the transitions between bands is already over 1 at 0.3 eV, the lowest energy that is looked at, so no onset is given. A clear window, in which it stays under 1 just above the plasmon, is looked for only where the plasmon lies under 5 eV.", "The absorption of a small sphere of it in water has no strong, clear peak between 0.5 and 5 eV, but rises to 78 μm² per μm³ by 5 eV. The sphere's plasmon needs ε₁ near −3.5 and a small ε₂."]}, "run_times": {"this_property": ["r²SCAN single point with independent-particle optics (6 atoms, 484 k-points, 242-point k-mesh for the optics, 112 bands, k·p interpolation between the k-points): 64 s on 4 vCPUs (AMD EPYC)."]}}